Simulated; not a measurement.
{"formula": "Zr10In3Bi3", "space_group": "P-62m", "property": "orbital make-up of the electronic states", "method": {"name": "r²SCAN, with Löwdin's projections of the states", "program": "our DFT code", "known_error": "In our tests on 61 crystals, our DFT code and VASP agreed within 0.05 eV on a centre and 1 point on a share nine times in ten, but another choice of orbitals often changes a share by 10 to 60% of itself, and typically moves a centre by 0.1 eV, or by 0.3 for an early metal's d and 0.7 for a metal's p."}, "notes": ["Our DFT code projects the states on free atoms' orbitals, made orthogonal by Löwdin's method, and our own script averages over energy, so counts and shares are approximate.", "A shell's centre is the mean energy of the middle 80% of its filled states, over all its element's atoms, and its marks are the means around their 10% and 90% points. Its count includes its share of the bonds, so a formally empty shell has one too.", "Energies are from the Fermi level, and states are counted down to −17 eV. A shell may have gaps between its marks, so its centre is a mean and needn't be a level. Weight in a distant band can pull a mark far out, and the centre too.", "Densities of states are of both spins, and are converged to about 5%, except beside narrow peaks and in dips. Those at the Fermi level are averaged over about 0.1 eV, so beside a steep edge they take in its tail.", "The rest of the states lies in shells that aren't named, such as most elements' outer s, or in no orbital, as between the atoms. Most metals' empty p shells aren't projected on, so their neighbours' counts and shares take in part of that weight.", "These states are calculated without spin–orbit coupling, which would split Bi 6p and In 5p."], "values": {"filled_shells": {"Zr 4d": {"electrons_per_atom": 3.1, "centre_eV": -1.66, "lower_mark_eV": -4.6, "upper_mark_eV": -0.4}, "In 5s": {"electrons_per_atom": 1.2, "centre_eV": -6.07, "lower_mark_eV": -6.9, "upper_mark_eV": -3.3}, "In 5p": {"electrons_per_atom": 2.5, "centre_eV": -2.11, "lower_mark_eV": -4.8, "upper_mark_eV": -0.9}, "Bi 6s": {"electrons_per_atom": 1.5, "centre_eV": -11.95, "lower_mark_eV": -12.2, "upper_mark_eV": -9.8}, "Bi 6p": {"electrons_per_atom": 3.5, "centre_eV": -3.65, "lower_mark_eV": -5.4, "upper_mark_eV": -1.8}}, "states_at_the_fermi_level_per_eV_per_atom": 0.54, "mean_states_per_eV_per_atom_in_ranges_from_the_fermi_level": {"−1.5 to 0 eV": 0.92, "−0.3 to 0 eV": 0.52, "0 to 0.3 eV": 0.62, "0 to 1.5 eV": 0.71}, "shares_at_the_fermi_level_percent": {"Zr 4d": 89, "In 5p": 3, "Bi 6p": 2, "the rest": 5}, "states_at_the_fermi_level_per_eV_per_atom_of_its_element": {"Zr 4d": 0.77, "In 5s": 0.006, "In 5p": 0.1, "Bi 6s": 0.005, "Bi 6p": 0.07}}, "structure": {"cell": {"a": 8.601, "c": 5.828}, "sites": [["Zr", "3f", 0.2489, 0, 0], ["Zr", "3g", 0.7579, 0, 0.5], ["Zr", "4h", "1/3", "2/3", 0.2453], ["In", "3f", 0.6115, 0, 0], ["Bi", "3g", 0.3947, 0, 0.5]], "relaxed_in": "r²SCAN", "starting_structure": "a calculated one, made by putting other elements into a structure from the Materials Project or the Crystallography Open Database and relaxing it with the learned potential PET-OMat"}, "ground_state": {"method": "r²SCAN", "program": "our DFT code", "energy_above_hull_meV_per_atom": 0, "magnetic_order": "none"}, "notes_on_the_results": {"notes": ["Within 1.5 eV of the Fermi level the density of states, per eV and atom and averaged over about 0.1 eV, is highest (1.34) at −0.95 eV. It stays above half of that from −1.93 to −0.58 eV, which reaches beyond those 1.5 eV. Within 1.5 eV of the Fermi level it is lowest (0.47) at −0.40 eV."]}, "run_times": {"this_property": ["Our DFT code, r²SCAN single point with density of states (16 atoms, 150 k-points, 891-point k-mesh for the density of states): 58 s on 16 vCPUs (AMD EPYC)."]}}